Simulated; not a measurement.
{"formula": "Sc8Si3Te4Se", "space_group": "R-3m", "property": "relaxed structure and formation energy", "method": {"name": "r²SCAN", "program": "dft", "known_error": "On compounds other than oxides and halides in our tests, it missed measured formation enthalpies by 0.06 eV per atom and volumes by 1.6% on average. Its competing phases and elements may have used any of our builds. Put on one zero, their energies agreed within 0.13 meV per atom in nine of ten, but about one magnetic run in fifty ended in another state."}, "notes": ["A learned potential took the relaxation's first steps, and DFT finished it. No distortion of lower symmetry was looked for, except any that an order of spins or orbitals brings, so the crystal may be unstable against one.", "The values with spin–orbit coupling rest on a further run, with no atom moved. All the others leave it out.", "The hull is built from a list of measured and predicted phases of these elements, in the same method. Most of those were relaxed by a learned potential and then loosely by DFT, which in a few left the potential's cell as it was.", "In our tests the cohesive energies of 22 transition metals missed by 0.4 eV per atom on average, and a compound carries its elements' errors in proportion.", "The states at the Fermi level are averaged over about 0.1 eV.", "A label such as Sc1 counts that element's sites, in the structure's order.", "Our list of phases has no other structure of this formula, so none was compared."], "structure": {"cell": {"a": 7.986, "c": 20.032}, "sites": [["Sc", "6c", 0, 0, 0.239], ["Sc", "18h", 0.1617, 0.8383, 0.0948], ["Si", "9d", 0.5, 0, 0.5], ["Te", "3a", 0, 0, 0], ["Te", "9e", 0.5, 0, 0], ["Se", "3b", 0, 0, 0.5]], "relaxed_in": "r²SCAN", "before_relaxation": {"source": "a calculated one from the Alexandria database", "space_group": "R-3m", "cell": {"a": 7.972, "c": 20.054}, "sites": [["Sc", "6c", 0, 0, 0.239], ["Sc", "18h", 0.1619, 0.8381, 0.0947], ["Si", "9d", 0.5, 0, 0.5], ["Te", "3a", 0, 0, 0], ["Te", "9e", 0.5, 0, 0], ["Se", "3b", 0, 0, 0.5]]}}, "values": {"formation_energy_eV_per_atom": -1.237, "energy_above_hull_meV_per_atom": 7, "cohesive_energy_eV_per_atom": 4.85, "band_gap_eV": 0.0, "states_at_fermi_level_per_eV_per_atom": 0.33, "unenhanced_sommerfeld_coefficient_mJ_per_K2_per_mol_of_atoms": 0.77, "density_g_per_cm3": 4.65, "volume_Å3_per_atom": 23.05, "magnetic_order": "none", "formation_energy_with_spin_orbit_eV_per_atom": -1.233, "band_gap_with_spin_orbit_eV": 0.0, "states_at_fermi_level_with_spin_orbit_per_eV_per_atom": 0.33, "dimensions_of_bonding": 3, "is_polar": false, "nearest_neighbours_Å": {"Sc–Si": 2.69, "Sc–Se": 2.78, "Sc–Te": 2.93}, "neighbours": {"Sc1": "3 Si at 2.72 Å, 3 Te at 2.98 Å and 3 Sc at 3.65 Å", "Sc2": "2 Si at 2.69 Å, 1 Se at 2.78 Å, 3 Te (1 at 2.93 and 2 at 3.01 Å) and 3 Sc (1 at 3.65 and 2 at 3.73 Å)", "Si": "6 Sc (4 at 2.69 and 2 at 2.72 Å) [octahedron, angles 85 to 95°]", "Te1": "6 Sc at 2.93 Å [TeSc₆ octahedron, angles 83 to 97°]", "Te2": "6 Sc (2 at 2.98 and 4 at 3.01 Å) [TeSc₆ octahedron, angles 84 to 96°]", "Se": "6 Sc at 2.78 Å [SeSc₆ octahedron, angles 84 to 96°]"}, "shortest_distances_of_other_pairs_Å": {"Si–Si": 3.99}, "lowest_mixture_of_other_formulas": [{"formula": "Sc5Te6", "space_group": "P-3m1", "share_of_atoms": 0.458, "formation_energy_eV_per_atom": -1.433, "structure_is_by_analogy": true}, {"formula": "ScSi", "space_group": "Cmcm", "share_of_atoms": 0.188, "formation_energy_eV_per_atom": -0.87, "structure_is_from": "the Materials Project"}, {"formula": "Sc3SiSe2", "space_group": "C2/c", "share_of_atoms": 0.188, "formation_energy_eV_per_atom": -1.545, "structure_is_from": "Alexandria"}, {"formula": "Sc5Si3", "space_group": "P6_3/mcm", "share_of_atoms": 0.167, "formation_energy_eV_per_atom": -0.81, "structure_is_from": "the Materials Project"}], "energy_above_that_mixture_meV_per_atom": 7}, "notes_on_the_results": {"notes": ["Through its 3 Te, Sc1 shares edges with 3 Sc, and corners with 9 Sc (Sc–Te–Sc 84 to 180°). Through its 3 Te and 1 Se, Sc2 shares edges with 5 Sc, and corners with 10 Sc (Sc–Se/Te–Sc 83 to 180°). That count leaves out Si.", "The formation energy is relative to hcp Sc (ferromagnetic in r²SCAN, unlike the real metal; the moments lower that metal by about 40 meV per Sc atom), diamond Si, trigonal Te and trigonal Se.", "No lower state came from starting with parallel spins."]}, "run_times": {"relaxation_and_ground_state": ["The learned potential PET-MAD, first guess at the structure, which DFT may not use (16 atoms): 14 s on 4 vCPUs (AMD EPYC).", "r²SCAN single point, 2 runs (16 atoms): 11 s (108 k-points, light settings) and 15 s (3×3×3 k-mesh, spin-polarised) on 4 vCPUs (AMD EPYC).", "r²SCAN single point, 3 runs (16 atoms): from 8 s (108 k-points, spin-polarised, light settings) to 22 s (700 k-points) on 16 vCPUs (AMD EPYC), summing to 38 s.", "r²SCAN relaxation (16 atoms, 5×5×5 k-mesh, 4 steps): 11 s on 16 vCPUs (AMD EPYC).", "r²SCAN single point with band energies (16 atoms, 5×5×5 k-mesh, bands at 90 k-points): 13 s on 16 vCPUs (AMD EPYC).", "r²SCAN single point with density of states (16 atoms, 4×4×4 k-mesh, 8×8×8 k-mesh for the density of states): 11 s on 16 vCPUs (AMD EPYC).", "r²SCAN+SOC single point with density of states (16 atoms, 4×4×4 k-mesh, 8×8×8 k-mesh for the density of states): 38 s on 16 vCPUs (AMD EPYC).", "Together these used 32 vCPU-minutes."]}}